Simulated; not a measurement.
{"formula": "Fe2IrB", "space_group": "Cmcm", "property": "electric field gradients and quadrupole couplings", "method": {"name": "r²SCAN", "program": "dft", "known_error": "These runs use the DFT code's usual PAW data, as the ground state did."}, "notes": ["The gradients are for atoms at rest. Vzz is the tensor's principal value of largest size. A coupling is the size of eQVzz/h, for the isotope's tabulated quadrupole moment Q (Stone, IAEA, INDC(NDS)-0833, 2021).", "Spin–orbit coupling is left out, which can move the gradients at and beside Ir. In our tests it moved some heavy elements' by next to nothing, and Bi's in Bi₂Se₃ by over half.", "The gradients are those of the magnetic state, whose order, uneven filling of the orbitals or slight distortion can give a site a gradient or an asymmetry that the structure's symmetry forbids. Where it makes a site's atoms differ, the largest is given. An NQR line leaves out the hyperfine field of that order, which would split it.", "The remaining notes are on the crystal's structure and ground state.", "r²SCAN puts the magnetic metals Cr, Fe and Co too low in energy beside many of their compounds, so one that has been made can seem unstable, most of all where that element is among its competing phases.", "r²SCAN can give a metal moments that are too large, or that the real one lacks, and can choose the wrong order."], "caution": "Some of these results are doubtful; see the notes after them.", "structure": {"cell": {"a": 2.843, "b": 8.631, "c": 7.011}, "sites": [["Fe", "8f", 0, 0.1435, 0.0608], ["Ir", "4c", 0, 0.4317, 0.25], ["B", "4c", 0, 0.7418, 0.25]], "relaxed_in": "r²SCAN", "starting_structure": "a calculated one from the Alexandria database"}, "values": {"sites": {"Fe": {"Vzz_1e21_V_per_m2": 1.21, "asymmetry": 0.78}, "Ir": {"Vzz_1e21_V_per_m2": -3.31, "asymmetry": 0.65, "Vzz_axis": "along c", "isotope": "191Ir", "quadrupole_coupling_size_MHz": 65.4, "highest_NQR_line_MHz": 34.9}, "B": {"Vzz_1e21_V_per_m2": -0.24, "asymmetry": 0.18, "isotope": "11B", "quadrupole_coupling_size_MHz": 0.24, "highest_NQR_line_MHz": 0.121}}}, "ground_state": {"method": "r²SCAN", "program": "dft", "energy_above_hull_meV_per_atom": 50, "magnetic_order": "ferromagnetic"}, "notes_on_the_results": {"notes": ["By Löwdin's projections in the DFT code, Ir's d orbitals hold 7.97 electrons, and dxy + dx²−y² − (dxz + dyz)/2 − dz² is −0.27, with z along the axis of Vzz. These counts move charge from anions to cations, so they compare only between sites with like neighbours, and to about 0.03 electron. A positive imbalance makes Vzz more positive, but uneven p orbitals, which aren't counted, often outweigh it.", "The gradient at Ir is less sure than the known error says.", "At Fe and B, a coarser mesh of k-points may change the gradient by up to a quarter, or by 0.04 × 10²¹ V/m² where it is small."]}, "run_times": {"this_property": ["r²SCAN single point with electric field gradients (8 atoms, 4,704 k-points, spin-polarised): 51 s on 16 vCPUs (Intel Xeon).", "r²SCAN single point with electric field gradients on a coarser k-mesh as a check (8 atoms, 2,160 k-points, spin-polarised): 3.8 min on 4 vCPUs (Intel Xeon).", "r²SCAN single point (8 atoms, 960 k-points, spin-polarised): 24 s on 16 vCPUs (AMD EPYC).", "Together these used 35 vCPU-minutes."]}}